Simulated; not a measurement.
{"property": "adsorption energy", "adsorbate": "Et2S", "adsorbate_name": "diethyl sulfide", "adsorbate_formula": "C4H10S", "surface": "α-cristobalite SiO₂(101) with 4.9 single silanols per nm²", "definition": "The energy of the slab with one adsorbate, less those of the relaxed clean slab and the free adsorbate, so that a negative one means binding. It has no zero-point, thermal or spin–orbit term.", "method": "Plane-wave PAW DFT, with a dipole correction and Gaussian smearing of 0.01 eV, extrapolated to none. r²SCAN+rVV10 relaxed the slabs at a cutoff of 570 eV with the Γ point. rev-vdW-DF2, RPBE-D3, HSE06-D3 and ωB97M-V are self-consistent single points on those structures, at 510 eV (570 for ωB97M-V). D3 is the dftd3 library's, with zero damping for RPBE and Becke–Johnson damping for HSE06. The free adsorbate is in a box, at Γ, relaxed from a conformer that the learned potential OrbMol chose. The DFT code's cutoffs are the middle of a smooth edge, and its single points have its search for lower electronic states. The slab's runs have no spin, and that with the adsorbate was tested for a magnetic state.", "slab": "The slab was cut from the bulk crystal, with two sheets of tetrahedra. Its lowest layers are held at the bulk's places, and their cut bonds are capped with H. Its top was annealed with the learned potential PET-MAD-S 1.6, and r²SCAN+rVV10 then chose among several forms. Its cell has 64 O, 32 Si and 16 H, and one adsorbate on one side, which is 0.61 per nm².", "search": "The learned potential PET-MAD with D3 and another learned potential proposed poses from 240 starts and 48 further moves. DFT took a few steps in 10 trials, and went on to relax 4. The search was for the whole molecule, and didn't look for its reactions, whose products may lie much lower. Starts were put in contact, so a barrier may lie between the gas and a structure here.", "known_errors": "Against 14 measured energies of small molecules on hydroxylated silica, r²SCAN+rVV10 failed our check. It missed them by 0.51 eV on average (95% of their mean), mostly binding too strongly, and changes between like cases by 0.30 eV (326%). The other methods' errors in the energies were 83% in rev-vdW-DF2, 78% in RPBE-D3, 101% in HSE06-D3 and 93% in ωB97M-V. All but one of those cases set a powder against the best site of a small patch of glass, which has deep hollows and strained Si. They leave out additions across a Si–O bond, by a rule made after the first results. On quartz, the one crystal, r²SCAN+rVV10's error was 5%. In 76 adsorptions of molecules on silicon and, less often, its oxide and nitride, mostly weak ones, the mean differences from our values corrected to CCSD(T) were 8% (0.05 eV) for r²SCAN+rVV10, 10% for rev-vdW-DF2, 12% for ωB97M-V, 15% for RPBE-D3 and 17% for HSE06-D3. In 70 random cases, two searches that were at least as thorough as this one differed by over 0.05 eV in five (by up to 1.2 eV, or about 50%), and in a sixth only one of them found a minimum with the molecule whole. So a lower structure is missed in a few per cent or more. In 25 cases, 1.3 to 2 times the area moved the energy by 0.02 eV on average (1%), and 0.19 at most. In 27 cases on nine crystalline faces, a slab half as thick again moved it by 0.01 eV on average (1%) and 0.08 at most, but on rutile TiO₂(110) the thickness moved it by up to 0.3 eV (12%).", "adsorption_energy_eV": {"r²SCAN+rVV10": -0.75, "rev-vdW-DF2": -0.71, "RPBE-D3": -0.71, "HSE06-D3": -0.82, "ωB97M-V": -0.72}, "agreement": "The 5 functionals agree on the sign. They span 0.11 eV, or 15% of r²SCAN+rVV10's value.", "log10_of_the_desorption_rate_per_s": {"about": "Only an estimate, which takes the binding energy for the barrier. Its prefactor of 1e16 per second is assumed, and could be off by two or three powers of ten. Each 0.1 eV of error in the energy is about another, and r²SCAN+rVV10 mostly binds too strongly, so the true rate is probably higher, and may lie outside the range. A reaction may come first.", "150 °C": {"r²SCAN+rVV10": 7, "range_over_the_functionals": [6, 8]}, "300 °C": {"r²SCAN+rVV10": 9, "range_over_the_functionals": [9, 10]}}, "in_r²SCAN+rVV10": {"geometry": {"about": "A bond here is a distance within 0.4 Å of the sum of two covalent radii, or 0.3 Å with H.", "binding": "No atom of it is within bonding distance of the surface. It accepts 1 hydrogen bond.", "hydrogen_bonds_ang": [{"surface O–H···S": 2.11}], "height_of_its_lowest_C_over_the_outermost_O_ang": 1.41, "largest_move_in_the_slab_but_for_H_ang": {"O": 0.31}, "shortest_distance_to_its_periodic_images_ang": 7.11}, "parts_of_the_energy_eV": {"straining_the_slab": 0.15, "straining_the_adsorbate": 0.02, "joining_the_two_in_those_shapes": -0.92}, "rVV10's_term_within_the_whole_eV": -0.3, "bader_charges_e": {"net_on_the_adsorbate's_atoms": 0.08, "at_its_closest_bonds_before_and_after": {"surface H (which had bonds to 1 O)": [0.62, 0.6], "adsorbate S (which had bonds to 2 C)": [-0.04, -0.08]}}, "dipole_of_the_free_adsorbate_debye": 1.72, "shift_of_the_vacuum_level_on_adsorption_eV": -0.07, "structure": {"about": "In Å, from the slab's nearest atom, with z along the outward normal.", "cell_ang": [[12.857, 0.0, 0.0], [-2.052, 12.692, 0.0], [0.0, 0.0, 29.0]], "adsorbate": ["C -2.90 -0.97 1.27", "C -1.78 -1.95 0.94", "S -0.23 -1.31 1.64", "C 1.01 -2.49 1.05", "C 0.80 -3.92 1.50", "H -3.85 -1.36 0.90", "H -2.72 0.00 0.80", "H -2.98 -0.83 2.35", "H -1.98 -2.93 1.37", "H -1.67 -2.07 -0.15", "H 1.96 -2.10 1.44", "H 1.07 -2.42 -0.04", "H -0.12 -4.34 1.08", "H 1.62 -4.54 1.14", "H 0.75 -3.99 2.59"], "nearest_atoms_of_the_slab": ["H 0.00 0.00 0.00", "O 0.73 -1.59 -2.38", "O -5.69 -2.51 -0.50", "O -0.43 -3.93 -1.83", "O -2.03 -5.65 -0.49", "O 3.75 -2.78 -0.76", "O -4.14 -0.77 -1.83", "O -1.62 -0.61 -2.58", "Si 0.62 -3.15 -2.78", "H -5.52 -3.46 -0.46", "O 2.08 -3.77 -2.55", "H -1.69 -6.54 -0.35", "O 0.15 0.52 -0.84", "H 2.74 0.44 -0.20", "O -3.02 -4.08 -2.27", "Si -0.09 -0.19 -2.27", "Si -5.41 -1.76 -1.92", "H 4.63 -2.51 -0.46", "Si -1.70 -4.94 -1.92", "Si 3.62 -3.37 -2.27", "O -2.96 1.58 -2.38", "Si -3.09 0.02 -2.78", "O 3.60 0.84 -0.39", "H -2.62 3.64 -0.49"]}}, "orbital_levels_from_the_vacuum_eV": {"about": "A thin slab's edges differ from a thick crystal's, and may be those of either face. An empty level within 1.2 eV of the vacuum is left out.", "r²SCAN+rVV10": {"clean_slab_over_the_whole_zone": {"highest_filled": -8.31, "lowest_empty": -1.59}, "free_adsorbate": {"highest_filled": -5.23}, "with_the_adsorbate_on_the_mesh": {"highest_filled": -6.09, "lowest_empty": -1.5, "shares_of_those_on_the_adsorbate": [0.85, 0.08]}}, "HSE06": {"clean_slab_over_the_whole_zone": {"highest_filled": -9.17, "lowest_empty": -1.4}, "free_adsorbate": {"highest_filled": -5.84}, "with_the_adsorbate_on_the_mesh": {"highest_filled": -6.67, "lowest_empty": -1.29, "shares_of_those_on_the_adsorbate": [0.85, 0.12]}}}, "runs_below": "They are those on the slab with its adsorbate, and any that ran out of memory. The references' had like inputs, and are left out with their warnings. The first steps were stopped after six on purpose, which the DFT code can call a failure.", "run_times": ["relaxations with a learned potential, and not DFT (127 atoms): 29 s on one shared H100.", "search for poses with the learned potential PET-MAD-S 1.6.0 and D3 (127 atoms): 2,443 s on 16 vCPUs (AMD EPYC).", "r²SCAN+rVV10 first steps from several poses in the DFT code, 3 runs (127 atoms): 237 to 698 s each on 8 vCPUs (AMD EPYC, Intel Xeon).", "r²SCAN+rVV10 relaxation, 3 runs (127 atoms): 48 to 381 s each on 8 vCPUs (AMD EPYC).", "r²SCAN+rVV10 single point, 2 runs (127 atoms): 155 to 223 s each on 8 vCPUs (AMD EPYC).", "rev-vdW-DF2 and RPBE single points (127 atoms): 70 s on 8 vCPUs (Intel Xeon).", "HSE06 single point (127 atoms): 15 s on one H200.", "ωB97M-V single point (127 atoms): 26 s on one H200."]}